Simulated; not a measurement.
{"material": "amorphous Si₃₉La₃₁Zr₃₀ oxide", "family": "amorphous high-κ oxides", "design": {"base": "Zr", "second": "La", "second_percent": 31, "third": "Si", "third_percent": 39, "fourth": null, "fourth_percent": 0, "nitrogen": 0}, "nominal_atomic_percent": {"La": 10.9, "O": 64.85, "Si": 13.71, "Zr": 10.54}, "method": "One cell of this glass, which learned potentials quenched from the melt and DFT then relaxed. One cell's values scatter about the glass's. Springs kept the hot anions from pairing. So fast a quench leaves more disorder than a real glass has, and the composition may really crystallise or unmix. VASP then calculated the cells in r²SCAN+rVV10 at one k-point, without spin. A cell counts as relaxed if no force is over 0.15 eV/Å. A learned potential proposes how the ions follow a strain or a field, and directions in which it slides are pinned. That can leave one cell's modulus a fifth too high. The moduli are Voigt's averages, an upper bound. Neighbours are counted within 1.32 times the cation's usual distance to its three nearest anions, and their means are over the cations. The mean bond length averages each kind of bond's median. The formation energy is from the elements' crystals and molecules, whose runs had their own cutoff and k-meshes, with no correction. The electrons' responses are plain r²SCAN's. The spectrum is of independent electrons on a finer mesh, with the empty bands raised by HSE06's shift. Tauc's line is fitted where α is 30,000 to 200,000 per cm, and no gap is given where it ends well below the cells' lowest transitions. The index is at 633 nm, from ε∞ in a finite field, with that spectrum's dispersion.", "check_against_measurements": {"summary": "Against measurements on dense films and bulk glasses of oxides and oxynitrides, this method's mean error, and its root-mean-square error in a change, were: density 1% low and 5% (45 cases); Young's modulus 18% low and 21% (29 cases); index 1% high and 3% (34 cases); dielectric constant κ 3% low and 37% (76 cases); Tauc gap 13% low and 23% (31 cases, and 1 with no value). Over amorphous materials of all sorts, they were 1% high and 2% for 50 bond lengths, and 1% high and 13% for 53 coordination numbers. No formation energy or thermal conductivity was compared.", "properties": {"density": {"bar": "met", "least_change_taken_as_resolved": "12%"}, "Young's modulus": {"bar": "missed, with an error in a change of 21% (23% among films), against a bar of 11% and 64% for predicting no change", "least_change_taken_as_resolved": "26%"}, "refractive index": {"bar": "missed, with an error in a change of 4.1% among films, against a bar of 3.5% and 19% for predicting no change", "least_change_taken_as_resolved": "7%"}, "dielectric constant κ": {"bar": "missed, with an error in a change of 37% (45% among films), against a bar of 15% and 90% for predicting no change", "least_change_taken_as_resolved": "57%"}, "Tauc gap": {"bar": "missed, with an error in a change of 23%, against a bar of 9% and 39% for predicting no change", "least_change_taken_as_resolved": "26%"}, "mean bond length": {"bar": "missed, with an error in a change of 2.7% among films, against a bar of 2% and 22% for predicting no change", "least_change_taken_as_resolved": "4%"}, "mean coordination number": {"bar": "missed, with an error in a change of 13% (15% among films), against a bar of 10% and 69% for predicting no change", "least_change_taken_as_resolved": "17%"}}}, "known_limit": "In the comparison with measurements, five of nine films with much La or Zr had a calculated κ of 1.6 to 1.8 times the measured one, though two of LaLuO₃ had a third too little. So a rise in κ that comes from adding either may not be real.", "atoms_in_the_cell": {"La": 12, "O": 66, "Si": 14, "Zr": 10}, "density_g_per_cm3": 4.699, "youngs_modulus_gpa": 99.219, "mean_coordination": 5.75, "mean_bond_length_angstrom": 2.173, "formation_energy_ev_per_atom": -3.455, "static_dielectric_constant": 15.176, "refractive_index": 1.886, "tauc_gap_ev": 5.691, "bulk_modulus_gpa": 84.731, "shear_modulus_gpa": 38.02, "electronic_dielectric_constant": 3.47, "hse06_gap_between_levels_at_gamma_ev": 5.3, "failures": [], "structure_from_the_learned_potential": {"cubic_cell_side_angstrom": 11.234, "positions_angstrom": {"La": [[3.79, 3.362, 2.305], [2.834, 7.979, 4.618], [1.32, 8.666, 8.296], [7.845, 4.166, 1.807], [7.013, 0.184, 3.237], [7.445, 10.219, 9.17], [4.947, 1.907, 7.341], [1.987, 0.607, 5.478], [5.182, 7.568, 0.899], [10.646, 3.836, 7.866], [7.069, 8.036, 4.463], [5.132, 6.538, 7.459]], "O": [[7.892, 7.912, 8.363], [3.617, 5.408, 9.016], [0.145, 10.713, 3.84], [6.738, 1.579, 5.241], [5.775, 3.203, 0.726], [7.356, 0.593, 0.793], [1.264, 6.377, 9.803], [9.333, 5.892, 8.406], [3.275, 9.214, 9.443], [7.651, 6.487, 1.03], [0.938, 4.851, 3.978], [3.082, 10.01, 3.683], [0.358, 1.585, 10.561], [10.957, 11.066, 6.303], [8.625, 5.85, 3.757], [9.389, 0.19, 10.398], [1.587, 9.256, 6.122], [3.568, 5.132, 3.966], [6.12, 10.135, 4.8], [5.969, 6.553, 9.967], [0.642, 6.387, 1.199], [4.771, 8.617, 6.259], [1.108, 11.086, 1.453], [11.228, 1.892, 2.713], [1.581, 3.723, 9.264], [4.979, 0.849, 1.938], [10.788, 4.606, 10.765], [1.298, 5.347, 7.424], [2.69, 1.238, 8.108], [10.05, 7.103, 10.611], [2.036, 3.059, 0.752], [0.833, 2.89, 5.738], [10.585, 1.367, 8.266], [8.302, 6.638, 6.166], [7.949, 8.56, 11.015], [6.033, 4.047, 8.385], [10.044, 4.712, 5.619], [9.388, 1.966, 5.958], [7.12, 8.872, 2.21], [9.292, 2.394, 0.657], [5.888, 10.706, 7.536], [9.609, 7.881, 2.098], [7.601, 4.053, 5.672], [4.262, 5.469, 0.709], [10.332, 4.363, 2.294], [8.624, 2.671, 3.697], [5.903, 4.507, 3.101], [3.221, 6.356, 6.275], [5.046, 7.121, 3.206], [8.883, 9.405, 4.69], [8.585, 11.083, 7.476], [2.706, 1.53, 3.333], [7.505, 4.439, 10.396], [3.708, 9.397, 0.857], [9.638, 0.03, 1.842], [4.121, 0.123, 5.919], [3.586, 3.21, 6.058], [0.361, 7.649, 4.185], [0.357, 10.38, 9.358], [10.333, 8.122, 7.068], [4.267, 2.676, 9.982], [5.864, 6.007, 5.318], [3.333, 0.412, 11.003], [5.44, 10.498, 10.439], [8.593, 3.152, 8.26], [6.793, 1.832, 9.602]], "Si": [[8.578, 5.286, 5.277], [0.058, 6.154, 10.937], [3.856, 10.1, 10.618], [2.028, 5.22, 8.879], [9.093, 7.209, 7.493], [5.124, 5.64, 3.937], [7.992, 2.542, 5.204], [8.927, 0.841, 0.597], [8.226, 8.056, 1.317], [7.319, 3.332, 9.137], [5.205, 10.19, 6.173], [9.79, 0.695, 6.959], [11.172, 0.246, 2.459], [10.825, 0.488, 9.641]], "Zr": [[3.041, 11.155, 2.161], [10.778, 6.387, 2.873], [10.741, 9.279, 5.2], [10.851, 3.324, 4.203], [8.103, 6.571, 10.08], [2.313, 4.598, 5.635], [5.486, 1.32, 11.201], [5.129, 4.613, 10.417], [2.375, 1.941, 9.86], [0.073, 3.146, 0.846]]}}, "structure_relaxed_by_dft": {"cubic_cell_side_angstrom": 11.249, "positions_angstrom": {"La": [[3.771, 3.333, 2.314], [2.827, 7.977, 4.627], [1.275, 8.687, 8.326], [7.827, 4.133, 1.815], [7.515, 0.06, 3.455], [7.449, 10.213, 9.185], [4.959, 1.875, 7.383], [1.988, 0.604, 5.514], [5.219, 7.597, 0.865], [10.651, 3.829, 7.832], [6.999, 8.043, 4.492], [5.138, 6.483, 7.467]], "O": [[7.888, 7.908, 8.367], [3.609, 5.375, 9.028], [0.129, 10.775, 3.847], [6.813, 1.558, 5.384], [5.78, 3.238, 0.698], [7.345, 0.64, 0.943], [1.269, 6.393, 9.795], [9.363, 5.898, 8.374], [3.254, 9.218, 9.452], [7.735, 6.444, 1.008], [0.977, 4.84, 3.951], [3.072, 10.01, 3.714], [0.335, 1.574, 10.611], [10.969, 11.084, 6.316], [8.59, 5.892, 3.722], [9.341, 0.21, 10.43], [1.545, 9.263, 6.124], [3.574, 5.14, 3.993], [6.144, 10.19, 4.788], [5.988, 6.544, 9.961], [0.629, 6.402, 1.167], [4.863, 8.595, 6.21], [1.137, 11.087, 1.447], [11.243, 1.919, 2.66], [1.532, 3.723, 9.3], [4.824, 1.002, 1.886], [10.745, 4.661, 10.757], [1.302, 5.334, 7.426], [2.661, 1.246, 8.111], [10.077, 7.183, 10.56], [2.019, 3.073, 0.751], [0.849, 2.911, 5.745], [10.585, 1.358, 8.31], [8.322, 6.681, 6.133], [7.908, 8.532, 11.03], [6.041, 4.026, 8.399], [10.076, 4.75, 5.553], [9.44, 1.992, 6.008], [7.16, 8.814, 2.234], [9.294, 2.421, 0.651], [5.903, 10.682, 7.552], [9.669, 7.905, 2.055], [7.643, 4.088, 5.685], [4.287, 5.505, 0.699], [10.333, 4.382, 2.304], [8.64, 2.618, 3.738], [5.897, 4.468, 3.113], [3.211, 6.393, 6.305], [5.072, 7.105, 3.192], [8.871, 9.569, 4.58], [8.603, 11.07, 7.475], [2.636, 1.521, 3.38], [7.544, 4.437, 10.389], [3.722, 9.404, 0.862], [9.68, 0.044, 1.83], [4.115, 0.089, 5.966], [3.634, 3.263, 6.127], [0.334, 7.68, 4.184], [0.289, 10.374, 9.406], [10.309, 8.175, 7.043], [4.25, 2.66, 10.005], [5.88, 5.993, 5.316], [3.301, 0.386, 10.98], [5.446, 10.506, 10.467], [8.598, 3.138, 8.246], [6.811, 1.823, 9.641]], "Si": [[8.599, 5.324, 5.24], [0.04, 6.199, 10.913], [3.851, 10.107, 10.629], [2.016, 5.206, 8.891], [9.092, 7.227, 7.484], [5.133, 5.621, 3.933], [8.029, 2.563, 5.271], [8.901, 0.869, 0.62], [8.259, 8.029, 1.309], [7.339, 3.316, 9.152], [5.234, 10.194, 6.167], [9.808, 0.694, 6.997], [11.223, 0.273, 2.442], [10.799, 0.485, 9.694]], "Zr": [[3.053, 11.171, 2.188], [10.79, 6.406, 2.85], [10.749, 9.313, 5.19], [10.906, 3.33, 4.178], [8.128, 6.546, 10.082], [2.324, 4.597, 5.652], [5.473, 1.324, 11.248], [5.125, 4.608, 10.436], [2.358, 1.932, 9.877], [0.05, 3.191, 0.81]]}}, "run_times": ["melt and quench on the learned potential PET-MAD-S 1.6 (with VASP's single points, to correct its pressure), 6 runs (97 to 102 atoms): 5,049 to 6,894 s each on 4 vCPUs (AMD EPYC, Intel Xeon).", "r²SCAN+rVV10 relaxation in VASP, 6 runs (97 to 102 atoms): 320 to 1,469 s each on 16 vCPUs (AMD EPYC, Intel Xeon).", "r²SCAN response to a field in VASP, 4 runs (97 to 102 atoms): 1,616 to 4,037 s each on 16 vCPUs (AMD EPYC, Intel Xeon).", "r²SCAN+rVV10 force constants in VASP, 4 runs (97 to 102 atoms): 636 to 1,105 s each on 16 vCPUs (AMD EPYC, Intel Xeon).", "r²SCAN+rVV10 elastic constants in VASP, 6 runs (97 to 102 atoms): 1,163 to 1,985 s each on 16 vCPUs (AMD EPYC, Intel Xeon).", "HSE06 levels in VASP, 4 runs (97 to 102 atoms): 205 to 493 s each on 16 vCPUs (AMD EPYC, Intel Xeon).", "r²SCAN optical spectrum in VASP, 4 runs (97 to 102 atoms): 946 to 1,634 s each on 16 vCPUs (AMD EPYC, Intel Xeon).", "r²SCAN response to a field in VASP (again, by damped steps, as the Born charges had missed their sum rule), 2 runs (97 to 102 atoms): 2,714 to 3,364 s each on 16 vCPUs (AMD EPYC)."]}